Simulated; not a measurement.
{"series": "Ions by the loss of OH from TiCl₄₋ₙ(OH)ₙ, in the gas", "what_changes": "the number of Cl ligands that OH replaces, n", "about": "These values are gathered from the members' own records, and the series may have further members that aren't given here. A pair of members is compared in the methods that have both. The methods disagree on it if two put it in opposite orders, each by more than any stated margin, and it's otherwise too close to tell if one is within that margin. Signs are counted likewise. A percentage is null where the mean size is within the margin. Agreement between methods doesn't show that they're right.", "quantities": [{"quantity": "the threshold at 0 K of dissociative attachment, with the electron on what is lost, in eV", "methods_and_checks": ["A threshold is the least energy that an electron has to bring for the parts at rest, with no barrier or resonance calculated, and a negative one means that the step gives out energy. Single points in PySCF, in a triple-zeta basis with diffuse functions (quadruple zeta for CCSD(T)), on ωB97X-D3(BJ) structures, with a shared spin–orbit shift and, unless the value is vertical, zero-point energy. A member may never have been made. Each ion has the lowest form that any start reached. Other isomers weren't searched for, and may lie lower. Thresholds of attachment aren't checked against measurements."], "members": [{"member": "e⁻ + TiCl3(OH) → TiCl3 + OH⁻", "ωB97M-V": 2.48, "PBE0-D3(BJ)": 2.67, "r²SCAN-D4": 2.96, "B2GP-PLYP-D3(BJ)": 2.77, "CCSD(T)": 2.76}, {"member": "e⁻ + TiCl2(OH)2 → TiCl2(OH) + OH⁻", "ωB97M-V": 2.5, "PBE0-D3(BJ)": 2.69, "r²SCAN-D4": 2.98, "B2GP-PLYP-D3(BJ)": 2.73, "CCSD(T)": 2.73}, {"member": "e⁻ + TiCl(OH)3 → TiCl(OH)2 + OH⁻", "ωB97M-V": 2.57, "PBE0-D3(BJ)": 2.75, "r²SCAN-D4": 3.02, "B2GP-PLYP-D3(BJ)": 2.75, "CCSD(T)": 2.76}, {"member": "e⁻ + Ti(OH)4 → Ti(OH)3 + OH⁻", "ωB97M-V": 2.64, "PBE0-D3(BJ)": 2.81, "r²SCAN-D4": 3.05, "B2GP-PLYP-D3(BJ)": 2.79, "CCSD(T)": 2.8}], "agreement": {"margin": 0.05, "all methods": {"on_each_member's_sign": {"agree": 4, "disagree": 0}, "on_each_pair's_order": {"agree": 1, "disagree": 0, "too_close_to_tell": 5}}, "PBE0-D3(BJ) against ωB97M-V": {"on_each_member's_sign": {"agree": 4, "disagree": 0}, "on_each_pair's_order": {"agree": 5, "disagree": 0, "too_close_to_tell": 1}, "mean_difference": 0.182, "mean_absolute_difference_as_percent_of_the_mean_size": 7.2, "mean_absolute_difference_in_changes_between_members_as_percent_of_their_mean_size": 12.7}, "r²SCAN-D4 against ωB97M-V": {"on_each_member's_sign": {"agree": 4, "disagree": 0}, "on_each_pair's_order": {"agree": 3, "disagree": 0, "too_close_to_tell": 3}, "mean_difference": 0.455, "mean_absolute_difference_as_percent_of_the_mean_size": 17.9, "mean_absolute_difference_in_changes_between_members_as_percent_of_their_mean_size": 43.6}, "B2GP-PLYP-D3(BJ) against ωB97M-V": {"on_each_member's_sign": {"agree": 4, "disagree": 0}, "on_each_pair's_order": {"agree": 1, "disagree": 0, "too_close_to_tell": 5}, "mean_difference": 0.213, "mean_absolute_difference_as_percent_of_the_mean_size": 8.3, "mean_absolute_difference_in_changes_between_members_as_percent_of_their_mean_size": 85.5}, "CCSD(T) against ωB97M-V": {"on_each_member's_sign": {"agree": 4, "disagree": 0}, "on_each_pair's_order": {"agree": 1, "disagree": 0, "too_close_to_tell": 5}, "mean_difference": 0.215, "mean_absolute_difference_as_percent_of_the_mean_size": 8.4, "mean_absolute_difference_in_changes_between_members_as_percent_of_their_mean_size": 72.7}}}, {"quantity": "the threshold at 0 K of dissociative ionisation, in eV", "methods_and_checks": ["A threshold is the least energy that an electron has to bring for the parts at rest, with no barrier or resonance calculated, and a negative one means that the step gives out energy. Single points in PySCF, in a triple-zeta basis with diffuse functions (quadruple zeta for CCSD(T)), on ωB97X-D3(BJ) structures, with a shared spin–orbit shift and, unless the value is vertical, zero-point energy. A member may never have been made. Each ion has the lowest form that any start reached. Other isomers weren't searched for, and may lie lower. The check that follows covers only the members that are marked as within it. On 16 measured thresholds of dissociative ionisation (of halomethanes, three hydrides and three carbonyls), ωB97M-V is off by a mean of 0.25 eV (2.1%), which passes the limit of 3% that was set beforehand, as do its trends."], "members": [{"member": "e⁻ + TiCl3(OH) → TiCl3⁺ + OH + 2 e⁻", "ωB97M-V": 13.36, "PBE0-D3(BJ)": 13.23, "r²SCAN-D4": 13.24, "B2GP-PLYP-D3(BJ)": 13.27, "CCSD(T)": 13.4}, {"member": "e⁻ + TiCl2(OH)2 → TiCl2(OH)⁺ + OH + 2 e⁻", "ωB97M-V": 12.88, "PBE0-D3(BJ)": 12.76, "r²SCAN-D4": 12.8, "B2GP-PLYP-D3(BJ)": 12.83, "CCSD(T)": 12.96}, {"member": "e⁻ + TiCl(OH)3 → TiCl(OH)2⁺ + OH + 2 e⁻", "ωB97M-V": 12.37, "PBE0-D3(BJ)": 12.27, "r²SCAN-D4": 12.32, "B2GP-PLYP-D3(BJ)": 12.34, "CCSD(T)": 12.47}, {"member": "e⁻ + Ti(OH)4 → Ti(OH)3⁺ + OH + 2 e⁻", "ωB97M-V": 11.81, "PBE0-D3(BJ)": 11.73, "r²SCAN-D4": 11.79, "B2GP-PLYP-D3(BJ)": 11.81, "CCSD(T)": 11.95}], "agreement": {"margin": 0.05, "all methods": {"on_each_member's_sign": {"agree": 4, "disagree": 0}, "on_each_pair's_order": {"agree": 6, "disagree": 0}}, "PBE0-D3(BJ) against ωB97M-V": {"on_each_member's_sign": {"agree": 4, "disagree": 0}, "on_each_pair's_order": {"agree": 6, "disagree": 0}, "mean_difference": -0.107, "mean_absolute_difference_as_percent_of_the_mean_size": 0.9, "mean_absolute_difference_in_changes_between_members_as_percent_of_their_mean_size": 3.3}, "r²SCAN-D4 against ωB97M-V": {"on_each_member's_sign": {"agree": 4, "disagree": 0}, "on_each_pair's_order": {"agree": 6, "disagree": 0}, "mean_difference": -0.0675, "mean_absolute_difference_as_percent_of_the_mean_size": 0.5, "mean_absolute_difference_in_changes_between_members_as_percent_of_their_mean_size": 6.4}, "B2GP-PLYP-D3(BJ) against ωB97M-V": {"on_each_member's_sign": {"agree": 4, "disagree": 0}, "on_each_pair's_order": {"agree": 6, "disagree": 0}, "mean_difference": -0.0425, "mean_absolute_difference_as_percent_of_the_mean_size": 0.3, "mean_absolute_difference_in_changes_between_members_as_percent_of_their_mean_size": 5.6}, "CCSD(T) against ωB97M-V": {"on_each_member's_sign": {"agree": 4, "disagree": 0}, "on_each_pair's_order": {"agree": 6, "disagree": 0}, "mean_difference": 0.09, "mean_absolute_difference_as_percent_of_the_mean_size": 0.7, "mean_absolute_difference_in_changes_between_members_as_percent_of_their_mean_size": 6.2}}}, {"quantity": "the threshold at 0 K of dissociative attachment, with the electron on what remains, in eV", "methods_and_checks": ["A threshold is the least energy that an electron has to bring for the parts at rest, with no barrier or resonance calculated, and a negative one means that the step gives out energy. Single points in PySCF, in a triple-zeta basis with diffuse functions (quadruple zeta for CCSD(T)), on ωB97X-D3(BJ) structures, with a shared spin–orbit shift and, unless the value is vertical, zero-point energy. A member may never have been made. Each ion has the lowest form that any start reached. Other isomers weren't searched for, and may lie lower. Thresholds of attachment aren't checked against measurements."], "members": [{"member": "e⁻ + TiCl3(OH) → TiCl3⁻ + OH", "note": "ωB97M-V is 0.58 eV from CCSD(T) for this value, so the main value is unsure. CCSD(T) is unsure, since its triples move it by 0.94 eV for this value.", "ωB97M-V": 2.01, "PBE0-D3(BJ)": 2.22, "r²SCAN-D4": 2.74, "B2GP-PLYP-D3(BJ)": 2.51, "CCSD(T)": 2.58}, {"member": "e⁻ + TiCl2(OH)2 → TiCl2(OH)⁻ + OH", "note": "ωB97M-V is 0.47 eV from CCSD(T) for this value, so the main value is unsure. CCSD(T) is unsure, since its triples move it by 0.79 eV for this value. Its own record has more doubts.", "ωB97M-V": 2.75, "PBE0-D3(BJ)": 2.91, "r²SCAN-D4": 3.39, "B2GP-PLYP-D3(BJ)": 3.15, "CCSD(T)": 3.23}, {"member": "e⁻ + TiCl(OH)3 → TiCl(OH)2⁻ + OH", "note": "ωB97M-V is 0.39 eV from CCSD(T) for this value, so the main value is unsure. CCSD(T) is unsure, since its triples move it by 0.66 eV for this value. Its own record has more doubts.", "ωB97M-V": 3.6, "PBE0-D3(BJ)": 3.67, "r²SCAN-D4": 4.09, "B2GP-PLYP-D3(BJ)": 3.91, "CCSD(T)": 3.99}, {"member": "e⁻ + Ti(OH)4 → Ti(OH)3⁻ + OH", "ωB97M-V": 4.17, "PBE0-D3(BJ)": 4.32, "r²SCAN-D4": 4.54, "B2GP-PLYP-D3(BJ)": 4.34, "CCSD(T)": 4.27}], "agreement": {"margin": 0.05, "all methods": {"on_each_member's_sign": {"agree": 4, "disagree": 0}, "on_each_pair's_order": {"agree": 6, "disagree": 0}}, "PBE0-D3(BJ) against ωB97M-V": {"on_each_member's_sign": {"agree": 4, "disagree": 0}, "on_each_pair's_order": {"agree": 6, "disagree": 0}, "mean_difference": 0.148, "mean_absolute_difference_as_percent_of_the_mean_size": 4.7, "mean_absolute_difference_in_changes_between_members_as_percent_of_their_mean_size": 5.9}, "r²SCAN-D4 against ωB97M-V": {"on_each_member's_sign": {"agree": 4, "disagree": 0}, "on_each_pair's_order": {"agree": 6, "disagree": 0}, "mean_difference": 0.558, "mean_absolute_difference_as_percent_of_the_mean_size": 17.8, "mean_absolute_difference_in_changes_between_members_as_percent_of_their_mean_size": 16.8}, "B2GP-PLYP-D3(BJ) against ωB97M-V": {"on_each_member's_sign": {"agree": 4, "disagree": 0}, "on_each_pair's_order": {"agree": 6, "disagree": 0}, "mean_difference": 0.345, "mean_absolute_difference_as_percent_of_the_mean_size": 11.0, "mean_absolute_difference_in_changes_between_members_as_percent_of_their_mean_size": 14.7}, "CCSD(T) against ωB97M-V": {"on_each_member's_sign": {"agree": 4, "disagree": 0}, "on_each_pair's_order": {"agree": 6, "disagree": 0}, "mean_difference": 0.385, "mean_absolute_difference_as_percent_of_the_mean_size": 12.3, "mean_absolute_difference_in_changes_between_members_as_percent_of_their_mean_size": 20.5}}}]}